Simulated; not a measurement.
{"formula": "Mo2B", "space_group": "I4/mcm", "property": "surface energy and work function", "of": {"face": "(0 0 1)", "terminations": ["2 Mo, with B at 1.19 Å beneath it as cut", "B, with 2 Mo at 1.19 Å beneath it as cut"]}, "method": {"name": "r²SCAN on a slab", "program": "dft", "known_error": "In our r²SCAN tests, work functions were 0.2 eV too low on average and up to 0.7 (37 faces of 16 crystals), and five elements' mean surface energies within 21% of measurement; compounds' are untested."}, "notes": ["The surface stress is rough: in our test on one face of a metal, it went from 0.8 to 1.9 N/m with the mesh and the thickness.", "The cut breaks 39.1 Mo–Mo (2.69 to 3.03 Å), 26.1 Mo–B (2.38 Å) and 6.5 B–B (2.37 Å) bonds per nm², for the two new faces together.", "The slab's two sides differ, so its energy and stress are their means, and any pair of numbers is in the order of the terminations.", "The slab is bare and stoichiometric. A learned potential (PET-OMat) chose its cut and starting positions, from which r²SCAN relaxed it, with its middle held. A reconstruction may have been missed, and no other thickness was tried."], "caution": "The crystal's structure or ground state is in some doubt; see the notes after the results.", "structure": {"cell": {"a": 5.539, "c": 4.748}, "sites": [["Mo", "8h", 0.1695, 0.6695, 0], ["B", "4a", 0, 0, 0.25]], "relaxed_in": "r²SCAN", "starting_structure": "a measured one from the Crystallography Open Database", "slab": {"atoms": 30, "thickness_A": 11.9, "surface_cell": {"a": 5.54, "b": 5.54, "gamma": 90.0}}}, "values": {"mean_surface_energy_J_per_m2": 3.04, "work_function_eV": [4.92, 5.06], "mean_tensile_surface_stress_averaged_over_directions_N_per_m": 1.6, "outer_atoms_move_out_from_slab_middle_A": [{"Mo": -0.08}, {"B": -0.52}]}, "ground_state": {"method": "r²SCAN", "program": "dft", "energy_above_hull_meV_per_atom": 24, "magnetic_order": "none"}, "notes_on_the_results": {"notes": ["Another cut of this face gives 3.0 J/m².", "The remaining notes are on the crystal's structure and ground state.", "Learned potentials relaxed some other structures of this formula and put them higher, and DFT didn't calculate them, so one may still be lower."]}, "run_times": {"this_property": ["The learned potential PET-OMat, screening and relaxations of candidate slabs, 3 runs (at most 112 atoms): from 28 s (1 face) to 2.3 min (13 faces) on 16 vCPUs (Intel Xeon), summing to 3.5 min.", "r²SCAN relaxation in a fixed cell, 4 runs (cell with vacuum): from 81 s (24 atoms, 64 k-points, 5 steps) to 12 min (60 atoms, 28 k-points, 7 steps) on 16 vCPUs, summing to 17 min.", "r²SCAN single point, 5 runs: from 24 s (12 atoms, 1,400 k-points) to 92 s (60 atoms, 50 k-points, cell with vacuum) on 16 vCPUs, summing to 3.7 min.", "r²SCAN single point, 3 runs (6 atoms): from 28 s (2,592 k-points) to 35 s (2,800 k-points) on 4 vCPUs (AMD EPYC), summing to 93 s.", "Together these used 6.4 vCPU-hours.", "These runs were for 4 cuts of its faces together."]}}